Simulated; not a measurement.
{"fragment": "H2", "formula": "H2", "covered_by": "CH2CHCH2*, 3 in the cell, or 2.8 a nm²", "face": "Rh(211)", "about": "Part of a network of reactions for the thermal atomic layer deposition of Rh on itself. The slab was cut from the crystal at rev-vdW-DF2's lattice (a = 3.811 Å), and is 8.4 Å thick, with its lowest 50% of atoms held. It has (111) terraces three atoms wide, between (100) steps. In rev-vdW-DF2's tests of this slab with Cl, CO and an adatom, a finer k-mesh than the energies' moved an energy of adsorption by up to 0.02 eV (1.3%), a wider cell (where the site was the same) by 0.006 eV (0.4%), and more held layers by 0.03 eV (1.7%), where the percentages are of those energies' mean size. The clean slab has no moment in rev-vdW-DF2, but r²SCAN+rVV10 has a magnetic state that is 2 meV an atom lower, which isn't used.", "method": "Plane-wave PAW DFT in our DFT code. rev-vdW-DF2 made the structures and vibrations, from starts that learned potentials proposed, and r²SCAN+rVV10, optB88-vdW and RPBE are single points on those structures. optB88-vdW is close kin to rev-vdW-DF2, so their agreement shows little. RPBE has no dispersion, so it binds large fragments too weakly, to the slab and to each other. A star marks what is adsorbed. Energies are electronic, with no zero-point energy unless they say so. PET-MAD ran with D3 dispersion. The slab is Rh72, with its lowest 36 atoms held, in a cell of 1.07 nm² by 25 Å, with a dipole correction. Its k-mesh is 2×2 shifted for structures and 3×3 for energies, which are extrapolated from a Gaussian smearing of 0.2 eV. Each energy had a search for lower electronic states. rev-vdW-DF2's also tested for a magnet, and the other methods have spin only where it found one. In a bond or a structure the slab's atoms are marked (s) and the layer's (l), and z is from the slab's highest atom under the layer alone. Atoms count as bonded within 1.22 times the sum of their covalent radii plus 0.1 Å, and hollows of different stacking aren't told apart. Wavenumbers are with the slab held still, so by the reduced mass the stretch of a bond to one of its atoms is too low, by up to about half where that atom is much the lighter. The layer is held still too, so the stretch of a heavy atom's bond to one of its light atoms can be several times too low. The layer's copies are spectators, and whatever the equation names is added to them. Every structure has that same count, which stay whole on the slab but are arranged anew, and its energy is taken against the layer alone, as its own search arranged it, which needn't be the lowest way. What is added can squeeze the spectators into the rest of a small cell, which can cost more than on a wide face at this coverage. Only a metal atom that is added, bare or in a complex, may bond to spectators, and not if one of its ligands is their like. Any other bond to one counts as another species, and so as another step. Whether such a layer would form, or last at a process's temperature, isn't tested here.", "the_layer_alone_in_rev-vdW-DF2": {"copies_by_their_bonds": {"C to 1 Rh (×3)": 3}}, "known_errors": ["Against 9 binding energies of H, O and small molecules on Ru, Rh and Ir, derived from measurements, the mean absolute error was 0.33 eV (29% of the mean size) in rev-vdW-DF2, 0.49 (43%) in r²SCAN+rVV10, 0.33 (29%) in optB88-vdW and 0.29 (25%) in RPBE. In rev-vdW-DF2, all of them were too strong. RPBE's error is mostly that of NH₃ and two alkanes, which it binds too weakly or not at all. In rev-vdW-DF2, 7 differences between them of over 0.2 eV (0.61 on average) were 25% off, and 100% had the right sign. So rev-vdW-DF2 missed our pass mark (0.2 eV and 25%, with differences under 50% off and 85% right in sign). Trends between faces are barely tested. No measured case had a halogen, a precursor or a large ligand, or was on Mo or a compound.", "That check is of clean faces. Among spectators only two values were checked, water's binding among O on Ru and CO's barrier to burning among O on Rh (with 0.44 of a layer, against the measured 0.5), and the mean absolute error was 0.18 eV (20% of the mean size) in rev-vdW-DF2, 0.33 (37%) in r²SCAN+rVV10, 0.18 (21%) in optB88-vdW and 0.27 (30%) in RPBE. These are too few for a pass.", "A lower arrangement may exist. A fragment that is no step's reactant has seldom had such a start.", "Of 161 random states and tops on covered faces, a search twice as long from another seed found one lower by over 0.1 eV for 29 (18%), by 1.12 eV at most, and only a higher one for 25. It found one for 1 of the 2 that had none.", "In 14 random cases with no spin in the narrower cells, VASP's r²SCAN+rVV10 gave the saddles' heights over their two ends within 0.008 eV of this program's on average (1.0% of their mean size), and 0.04 eV at worst."], "search": "The learned potential PET-MAD relaxed 56 starts, and then 32 changes to the lowest. The starts brought the free molecule down onto the layer or into a hole in it, or took its poses from the clean face, so a lower form may lie behind a barrier. Some were set aside, as it broke up (13 starts). Another learned potential relaxed the lowest again. DFT relaxed 6 of the proposed structures.", "reaction": "H2(g) → H2*", "its_energy_eV": {"covered": {"rev-vdW-DF2": -0.33, "r²SCAN+rVV10": -0.49, "optB88-vdW": -0.26, "RPBE": -0.04, "range": "0.45 eV, 161% of their mean size (0.23 eV without RPBE)", "signs": "agree"}, "clean": {"rev-vdW-DF2": -0.59, "r²SCAN+rVV10": -0.75, "optB88-vdW": -0.52, "RPBE": -0.38}}, "rise_from_the_clean_face_eV": {"rev-vdW-DF2": 0.26, "r²SCAN+rVV10": 0.26, "optB88-vdW": 0.26, "RPBE": 0.34, "range": "0.08 eV, 29% of their mean size (0.00 eV without RPBE)", "signs": "agree"}, "entrance": "PET-MAD pressed the molecule through the layer onto the slab and lifted it off in several ways, and DFT relaxed only the highest point of the lowest one or two, with the height of its centre held and springs that keep its bonds from stretching far, which can raise it. A point whose layer then moved by over 0.8 Å is passed over, so the easiest way in may be lower. It lay 4.9 Å from the slab, and at -0.05 eV against the free molecule in rev-vdW-DF2. So no clear barrier over the gas was seen, but the potential may hide one further in. The layer moved by up to 0.5 Å in that relaxation, so a point further in may lie higher.", "in_rev-vdW-DF2": {"bonded": "H to 1 Rh (×2)", "bonded_on_the_clean_face": "H to 1 Rh (×2)", "bonds_to_the_slab_Å": {"H1–Rh(s)": [1.68], "H2–Rh(s)": [1.68]}, "own_bonds_Å": {"H1–H2": 0.94}, "bader_charge_e": -0.01, "bader_charges_e": {"H1": -0.0, "H2": -0.01}, "work_function_eV": {"the_layer_alone": 4.25, "with_it": 4.2}, "wavenumbers_cm-1": "175 237 334 742 1736 2244", "to_the_nearest_spectators_Å": ["H1–H(l) 2.77", "H2–H(l) 2.80", "H2–H(l) 2.90"], "structure_Å": "H1 0.00 0.00 0.83; H2 0.77 -0.54 0.85; Rh(s) 0.73 0.17 -0.68; H(l) -2.12 -1.24 2.10; H(l) 0.25 -3.01 2.05; H(l) 2.21 1.31 2.55"}, "doubts": ["Some of these results are doubtful; see the notes after them."], "notes_on_the_results": {"doubts": ["In rev-vdW-DF2 1 of 6 starts of H2* didn't stay as they were. The lowest of those became 2 H*, 0.24 eV below the given state, which may be short-lived.", "On PET-MAD 13 of 56 starts of H2* broke up, so it may split where it reaches the slab, as most of those starts put it in a ready hole in the layer. Its state is only the lowest that stayed whole.", "On PET-MAD 13 of 40 starts of H2* on the clean face broke up, so it may split as it lands. Its state is only the lowest that stayed whole."]}, "run_times": ["a search for a fragment's layers with the learned potential PET-MAD (152 atoms): 5,100 s on 16 vCPUs (AMD EPYC).", "anneals by molecular dynamics, and relaxations with a learned potential, and not DFT (96 atoms): 37 s on one shared H100.", "relaxations with a learned potential, and not DFT, 2 runs (96 to 98 atoms): 2 to 3 s each on one shared H100.", "rev-vdW-DF2 relaxation of a slab in our DFT code, 10 runs (96 to 98 atoms): 194 to 557 s each on 16 vCPUs (AMD EPYC, Intel Xeon).", "rev-vdW-DF2 single point on a slab in our DFT code, with a search for lower electronic states, 6 runs (96 to 98 atoms): 27 to 1,218 s each on 16 vCPUs (AMD EPYC, Intel Xeon).", "a search for a fragment's poses with the learned potential PET-MAD (74 atoms): 279 s on 16 vCPUs (AMD EPYC).", "a search for a fragment's poses among spectators with the learned potential PET-MAD (98 atoms): 828 s on 16 vCPUs (AMD EPYC).", "r²SCAN+rVV10 single point on a slab in our DFT code, with a search for lower electronic states, 4 runs (96 to 98 atoms): 176 to 562 s each on 16 vCPUs (AMD EPYC, Intel Xeon).", "optB88-vdW single point on a slab in our DFT code, with a search for lower electronic states, 4 runs (96 to 98 atoms): 59 to 161 s each on 16 vCPUs (AMD EPYC, Intel Xeon).", "RPBE single point on a slab in our DFT code, with a search for lower electronic states, 4 runs (96 to 98 atoms): 46 to 100 s each on 16 vCPUs (AMD EPYC, Intel Xeon).", "rev-vdW-DF2 force constants of an adsorbate by finite differences in our DFT code (98 atoms): 258 s on 16 vCPUs (Intel Xeon).", "rev-vdW-DF2 relaxation with a molecule's height held in our DFT code, with the learned potential PET-MAD choosing the steps, 2 runs (98 atoms): 101 to 332 s each on 16 vCPUs (AMD EPYC, Intel Xeon)."]}